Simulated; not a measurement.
{"formula": "Rb3NaBe2H8", "space_group": "P-3m1", "property": "electric field gradients and quadrupole couplings", "method": {"name": "r²SCAN", "program": "dft", "known_error": "In our tests on 74 crystals, 83 quadrupole couplings of various elements lay typically 10% from the measured ones, and within 25% four times in five, though small ones can be far off."}, "notes": ["The gradients are for atoms at rest. Vzz is the tensor's principal value of largest size. A coupling is the size of eQVzz/h, for the isotope's tabulated quadrupole moment Q (Stone, IAEA, INDC(NDS)-0833, 2021). A site's number counts its element's sites in the structure's order.", "Our tests had no ²H.", "The remaining notes are on the crystal's structure and ground state.", "The gap in r²SCAN is typically 20 to 30% too narrow, by our tests."], "values": {"sites": {"Rb1": {"Vzz_1e21_V_per_m2": 0.183, "asymmetry": 0.0, "isotope": "87Rb", "quadrupole_coupling_size_MHz": 0.592, "highest_NQR_line_MHz": 0.296}, "Rb2": {"Vzz_1e21_V_per_m2": 2.18, "asymmetry": 0.0, "isotope": "87Rb", "quadrupole_coupling_size_MHz": 7.04, "highest_NQR_line_MHz": 3.52}, "Na": {"Vzz_1e21_V_per_m2": 0.102, "asymmetry": 0.0, "Vzz_axis": "along c", "isotope": "23Na", "quadrupole_coupling_size_MHz": 0.257, "highest_NQR_line_MHz": 0.128}, "Be": {"Vzz_1e21_V_per_m2": -0.197, "asymmetry": 0.0, "isotope": "9Be", "quadrupole_coupling_size_MHz": 0.252, "highest_NQR_line_MHz": 0.126}, "H1": {"Vzz_1e21_V_per_m2": 0.93, "asymmetry": 0.0, "isotope": "2H", "quadrupole_coupling_size_MHz": 0.064, "highest_NQR_line_MHz": 0.048}, "H2": {"Vzz_1e21_V_per_m2": 0.83, "asymmetry": 0.1, "isotope": "2H", "quadrupole_coupling_size_MHz": 0.057, "highest_NQR_line_MHz": 0.044}}}, "structure": {"cell": {"a": 5.675, "c": 7.598}, "sites": [["Rb", "1a", 0, 0, 0], ["Rb", "2d", "1/3", "2/3", 0.3023], ["Na", "1b", 0, 0, 0.5], ["Be", "2d", "1/3", "2/3", 0.7412], ["H", "2d", "1/3", "2/3", 0.9304], ["H", "6i", 0.1934, 0.8066, 0.6734]], "relaxed_in": "r²SCAN", "starting_structure": "a calculated one, made by putting other elements into a structure from the Materials Project or the Crystallography Open Database and relaxing it with the learned potential PET-OMat"}, "ground_state": {"method": "r²SCAN", "program": "dft", "energy_above_hull_meV_per_atom": 11, "magnetic_order": "none"}, "run_times": {"this_property": ["r²SCAN single point with electric field gradients (14 atoms, 240 k-points): 13 s on 4 vCPUs (Intel Xeon)."]}}